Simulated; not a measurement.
{"formula": "AcAlMoO6", "space_group": "P312", "property": "refractive index and optical absorption", "method": {"name": "r²SCAN by independent particles, moved to HSE06's gap, without excitons, local fields, phonons or spin–orbit coupling", "program": "dft", "known_error": "In our tests on 54 crystals with direct gaps over 1.2 eV, it missed the refractive index measured below the gap by 3% on average, while Abbe numbers were about a quarter too high, and absorption near the edge was often only half the measured."}, "notes": ["The onsets share the error of HSE06's gap. In our tests on 25 oxides of early transition metals to which it gave 2 to 4 eV, HSE06 missed the measured gap, mostly an edge of absorption, by 0.4 eV on average, and was usually too wide.", "The remaining notes are on the crystal's structure and ground state.", "The gap in r²SCAN is typically 20 to 30% too narrow, by our tests."], "caution": "Some of these results are doubtful; see the notes after them.", "values": {"refractive_index_at_long_wavelengths": 2.11, "electronic_permittivity": 4.46, "refractive_index_at_589_nm": 2.19, "birefringence_at_long_wavelengths": 0.007, "birefringence_at_589_nm": 0.002, "abbe_number": 19, "onset_of_direct_absorption_at_1_per_μm_eV": 4.09, "onset_above_band_gap_eV": 0.57, "onset_of_direct_absorption_at_10_per_μm_eV": 4.33, "direct_absorption_at_589_nm_per_μm": 0, "efficiency_of_an_ideal_solar_cell_0.5_μm_thick_by_direct_absorption_percent": 0.1}, "structure": {"cell": {"a": 5.087, "c": 5.333}, "sites": [["Al", "1a", 0, 0, 0], ["Ac", "1d", "1/3", "2/3", 0.5], ["Mo", "1e", "2/3", "1/3", 0], ["O", "6l", 0.3315, 0.0544, 0.798]], "relaxed_in": "r²SCAN", "starting_structure": "a calculated one from the Alexandria database"}, "ground_state": {"method": "r²SCAN", "program": "dft", "energy_above_hull_meV_per_atom": 53, "magnetic_order": "none"}, "notes_on_the_results": {"notes": ["Every transition is moved up by 1.01 eV, which makes the least direct gap 3.52 eV, as in HSE06. That is also its band gap.", "The transition across r²SCAN's least direct gap, at Γ, is forbidden or nearly so: its Kane energy 2|p|²/m is under 0.01 eV. The first transition at that point whose mean Kane energy is 1 eV or more lies 1.34 eV higher.", "Direct absorption that is under 1 per μm, but can still matter in a thick piece, begins at the least direct gap of 3.52 eV.", "The polarisations' onsets lie close together: their spread, from where one reaches 1 per μm to where all do, is 0.06 eV.", "Up to 11 eV, the mean ε₂, smoothed by 0.1 eV, has peaks of 8.1 at 5.0 eV, 1.6 at 7.5 eV, 5.0 at 8.8 eV and 4.7 at 10.0 eV.", "Spin–orbit coupling, which is left out, narrows the least direct gap by 0.07 eV, and may move the onsets by as much."]}, "run_times": {"this_property": ["HSE06 single point with band energies (9 atoms, 81 k-points, bands at 3 k-points): 24 s on 16 vCPUs (Intel Xeon).", "r²SCAN single point with independent-particle optics, 2 runs (9 atoms, 150 k-points): 9 s (1 k-point for the optics, 32 empty bands) and 8.1 min (44 empty bands, k·p interpolation between the k-points) on 4 vCPUs (AMD EPYC).", "Together these used 39 vCPU-minutes."]}}